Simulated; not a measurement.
{"formula": "Li2CoCrO4", "space_group": "P2/m", "property": "relaxed structure and formation energy", "method": {"name": "r²SCAN+U (U = 2.3 eV on Co and 1 eV on Cr)", "program": "dft", "known_error": "On oxides and halides with a U in our tests, it missed measured formation enthalpies by 0.03 eV per atom and volumes by 1% on average. Its competing phases and elements may have used any of our builds. Put on one zero, their energies agreed within 0.13 meV per atom in nine of ten, but about one magnetic run in fifty ended in another state."}, "notes": ["A learned potential took the relaxation's first steps, and DFT finished it. No distortion of lower symmetry was looked for, except any that an order of spins or orbitals brings, so the crystal may be unstable against one.", "The hull is built from a list of measured and predicted phases of these elements, in the same method. Most of those were relaxed by a learned potential and then loosely by DFT, which in a few left the potential's cell as it was.", "The energies of the metals with a U, and of O₂, F₂ and Cl₂, each have a shift that is fitted to measured formation enthalpies.", "A label such as Li1 counts that element's sites, in the structure's order.", "The formation energy is relative to bcc Li, Co's fitted energy, Cr's fitted energy and O₂'s fitted energy.", "The relaxed crystal is itself among the listed phases, one from the Materials Project.", "Its gap is called direct or indirect in the zone of the magnetic cell, which is twice as large as the crystal's primitive cell and folds its bands.", "In our tests on oxides, the gap in r²SCAN with a U missed measured ones by 0.5 eV on average, and was about as often too wide as too narrow.", "r²SCAN+U can choose the wrong magnetic order, or give one to a crystal that really has none."], "structure": {"cell": {"a": 4.949, "b": 2.85, "c": 5.021, "beta": 109.24}, "sites": [["Li", "1a", 0, 0, 0], ["Li", "1e", 0.5, 0.5, 0], ["Co", "1f", 0, 0.5, 0.5], ["Cr", "1g", 0.5, 0, 0.5], ["O", "2m", 0.234, 0, 0.721], ["O", "2n", 0.2509, 0.5, 0.2734]], "relaxed_in": "r²SCAN+U (U = 2.3 eV on Co and 1 eV on Cr)", "before_relaxation": {"source": "a calculated one from the Alexandria database", "space_group": "P2/m", "cell": {"a": 4.997, "b": 2.91, "c": 5.09, "beta": 109.12}, "sites": [["Li", "1a", 0, 0, 0], ["Li", "1e", 0.5, 0.5, 0], ["Co", "1f", 0, 0.5, 0.5], ["Cr", "1g", 0.5, 0, 0.5], ["O", "2m", 0.2313, 0, 0.7205], ["O", "2n", 0.252, 0.5, 0.2745]]}}, "values": {"formation_energy_eV_per_atom": -2.043, "energy_above_hull_meV_per_atom": 11, "band_gap_eV": 2.21, "gap_is_direct": false, "least_direct_gap_eV": 2.33, "density_g_per_cm3": 4.69, "volume_Å3_per_atom": 8.36, "magnetic_order": "antiferromagnetic", "kind_of_order_is_decided_in_this_method": true, "net_moment_μB_per_formula_unit": 0.0, "dimensions_of_bonding": 3, "is_polar": false, "nearest_neighbours_Å": {"Co–O": 1.94, "Cr–O": 1.98, "Li–O": 2.08}, "neighbours": {"Li1": "6 O (4 at 2.08 and 2 at 2.09 Å) [LiO₆ octahedron, angles 84 to 96°]", "Li2": "6 O (4 at 2.12 and 2 at 2.13 Å) [LiO₆ octahedron, angles 84 to 96°]", "Co": "6 O at 1.94 Å [CoO₆ octahedron, angles 85 to 95°]", "Cr": "6 O at 1.98 Å [CrO₆ octahedron, angles 85 to 95°]", "O1": "2 Co at 1.94 Å, 1 Cr at 1.98 Å and 3 Li (1 at 2.09 and 2 at 2.12 Å)", "O2": "1 Co at 1.94 Å, 2 Cr at 1.98 Å and 3 Li (2 at 2.08 and 1 at 2.13 Å)"}, "shortest_distances_of_other_pairs_Å": {"Li–Li": 2.85, "Co–Co": 2.85, "Cr–Cr": 2.85, "Co–Cr": 2.86, "Li–Co": 2.89, "Li–Cr": 2.89}, "lowest_mixture_of_other_formulas": [{"formula": "LiCoO2", "space_group": "R-3m", "share_of_atoms": 0.5, "formation_energy_eV_per_atom": -1.699, "structure_is_from": "the Materials Project"}, {"formula": "LiCrO2", "space_group": "R-3m", "share_of_atoms": 0.5, "formation_energy_eV_per_atom": -2.41, "structure_is_from": "the Materials Project"}], "energy_above_that_mixture_meV_per_atom": 11}, "notes_on_the_results": {"notes": ["Through its 6 O, Li1 shares edges with 6 Li, 4 Co and 2 Cr, and corners with 6 Cr. Through its 6 O, Li2 shares edges with 6 Li, 2 Co and 4 Cr, and corners with 6 Co. Through its 6 O, Co shares edges with 6 Li, 2 Co and 4 Cr, and corners with 6 Li. Through its 6 O, Cr shares edges with 6 Li, 4 Co and 2 Cr, and corners with 6 Li.", "Another structure of this formula, one from the Materials Project in space group Imma, lies 1 meV per atom above the crystal, which counts as a tie, and has nearly the same volume.", "Occupations of the d shells' natural orbitals, out of 1 for each spin, with U = 2.3 eV on Co and 1 eV on Cr: Co, 1.00 × 2, 0.99, 0.34, 0.31 in both spins; Cr, majority 0.99, 0.98 × 2, 0.32, 0.31 and minority 0.25 × 2, 0.11, 0.10 × 2."]}, "run_times": {"relaxation_and_ground_state": ["The learned potential PET-OMat, first guess at the structure, which DFT may not use (8 atoms): 9 s on 4 vCPUs (AMD EPYC).", "r²SCAN+U single point, 22 runs: from 7 s (8 atoms, 140 k-points, spin-polarised, light settings) to 1.7 min (16 atoms, 70 k-points, spin-polarised, light settings) on 4 vCPUs (Intel Xeon), summing to 11 min.", "r²SCAN+U single point, 9 runs (spin-polarised): from 10 s (32 atoms, 36 k-points, light settings) to 45 s (16 atoms, 384 k-points) on 16 vCPUs, summing to 4.0 min.", "r²SCAN+U search for the lowest filling of the orbitals, 2 runs (8 atoms, 45 k-points, spin-polarised, light settings): 2.8 to 2.9 min each on 4 vCPUs (Intel Xeon).", "r²SCAN+U single point (8 atoms, 140 k-points, spin-polarised): 29 s on 4 vCPUs (Intel Xeon).", "r²SCAN+U relaxation, 3 runs (spin-polarised): from 6 s (16 atoms, 72 k-points, 7 steps) to 64 s (16 atoms, 64 k-points, 8 steps) on 16 vCPUs, summing to 79 s.", "r²SCAN+U single point with band energies, 3 runs (16 atoms, 384 k-points, spin-polarised): from 26 s (bands at 51 k-points) to 55 s (bands at 142 k-points) on 16 vCPUs (Intel Xeon), summing to 2.0 min.", "Together these used 3.1 vCPU-hours."]}}